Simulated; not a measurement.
{"formula": "CaSnO3", "space_group": "Pnma", "property": "relaxed structure and ground state", "method": {"name": "rVV10", "program": "VASP 6.6.1", "in_general": "The crystal is relaxed with density functional theory in VASP, a plane-wave PAW code, using rVV10, a nonlocal van der Waals functional, with spin. DFT starts from a learned potential's guess (PET-MAD or PET-OMat) where that lies near the starting structure, and from the starting structure too where the guess goes far. A few collinear magnetic orders are tried wherever a moment survives, and the relaxation keeps the starting symmetry unless such an order lowers it. All this is at 0 K, for perfectly ordered crystals, without zero-point energy, spin–orbit coupling or a Hubbard U. VASP gives the energies, forces and stresses, and our own optimiser moves the atoms and the cell, with the stress corrected for the finite cutoff."}, "structure": {"cell": {"a": 5.769, "b": 8.005, "c": 5.582}, "sites": [["Ca", "4c", 0.0549, 0.25, 0.4855], ["Sn", "4a", 0, 0, 0], ["O", "4c", 0.4552, 0.25, 0.6108], ["O", "8d", 0.199, 0.5579, 0.6947]], "relaxed_in": "rVV10", "starting_structure": "a measured one from the Crystallography Open Database", "before_relaxation": {"space_group": "Pnma", "cell": {"a": 5.681, "b": 7.906, "c": 5.532}, "sites": [["Ca", "4c", 0.0509, 0.25, 0.4869], ["Sn", "4a", 0, 0, 0], ["O", "4c", 0.4615, 0.25, 0.5994], ["O", "8d", 0.2019, 0.5514, 0.6992]]}}, "values": {"volume_Å3_per_atom": 12.89, "density_g_per_cm3": 5.33, "formation_energy_eV_per_atom": -2.436, "band_gap_eV": 2.24, "least_direct_gap_eV": 2.3, "magnetic_order": "none"}, "measured": ["Measured at an unlisted temperature: a = 5.681 Å, b = 7.906 Å and c = 5.532 Å (Vegas et al., Acta Crystallographica B, 1986; COD 9015404). The relaxed volume is 3.8% larger. In the measured cell, the relaxed fractional coordinates put every atom within 0.08 Å of its measured place."], "notes_on_the_results": {"notes": ["Relaxed CaSnO₃: space group Pnma, 20 atoms in the primitive cell, 12.89 Å³ per atom, 5.33 g/cm³", "Neighbours: Ca has 8 O at 2.33 to 2.85 Å [1 more O at 3.38 Å]. Sn has 6 O (2 at 2.10 and 4 at 2.11 Å) [SnO₆ octahedron]. O1 has 2 Sn at 2.11 Å (143° apart) and 2 Ca at 2.33 and 2.41 Å. O2 has 2 Sn at 2.10 and 2.11 Å (145° apart) and 3 Ca (1 at 2.35, 1 at 2.65 and 1 at 2.85 Å). The shortest Ca–Sn distance is 3.26 Å and Ca–Ca 3.90 Å.", "Formation energy: −2.436 eV per atom, from fcc Ca (space group Fm-3m), grey Sn (space group Fd-3m) and O₂ molecules.", "Magnetism: no moments survive from a start with parallel spins.", "Band gap (rVV10): 2.24 eV, indirect, from the zone-boundary point k = (0.5, 0, 0.5) to Γ. The least direct gap is 2.30 eV, at Γ. Here k is in the reciprocal axes of the conventional cell."]}, "run_times": {"this_calculation": ["VASP, rVV10 single point, 2 runs (20 atoms): 1.9 min (24 k-points, spin-polarised, light settings) and 2.3 min (90 k-points) on 32 vCPUs (AMD EPYC).", "The learned potential PET-OMat, finite-difference Hessian to precondition DFT's relaxation (20 atoms): 9 s on 4 vCPUs (Intel Xeon).", "VASP, rVV10 relaxation (20 atoms, 24 k-points, 4 steps): 4.0 min on 32 vCPUs (AMD EPYC).", "VASP, rVV10 single point with band energies (20 atoms, 36 k-points, bands at 103 k-points): 7.1 min on 32 vCPUs (AMD EPYC).", "Together these used 8.1 vCPU-hours."]}}